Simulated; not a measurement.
{"formula": "MgNi2O4", "space_group": "Pmmn", "property": "plasma frequency and Fermi velocity", "method": {"name": "r²SCAN+U (U = 2.4 eV on Ni)", "program": "The DFT code and BoltzTraP2 26.3.1", "known_error": "In our tests on 28 metals, its plasma frequencies missed the measured ones by 13% in the median and were mostly too high, most of all in the magnets Fe and FeSn, at 1.7 and 2.6 times the measured."}, "notes": ["BoltzTraP2 interpolated the bands from 553 irreducible k-points. The sums over the Fermi surface are at 300 K, without spin–orbit coupling. The plasma frequency is Drude's, unscreened. All electrons are taken to have one mean free path λ, which isn't calculated. Correlations that make electrons heavier are left out.", "These figures depend on the U, and this method can leave a real Mott insulator metallic.", "These are the figures of the magnetic order that is given, and can change much with that order.", "The remaining notes are on the crystal's structure and ground state.", "r²SCAN+U can choose the wrong magnetic order, or give one to a crystal that really has none."], "caution": "Some of these results are doubtful; see the notes after them.", "values": {"plasma_frequency_eV": 0.22, "rms_fermi_velocity_1e5_m_per_s": 1.0, "resistivity_times_mean_free_path_1e-16_ohm_m2": null, "lowest_plasma_frequency_eV": 0.08, "highest_plasma_frequency_eV": 0.27, "resistivity_times_mean_free_path_along_best_axis_1e-16_ohm_m2": 739, "resistivity_times_mean_free_path_along_worst_axis_1e-16_ohm_m2": null}, "structure": {"origin_choice": 2, "cell": {"a": 5.713, "b": 10.029, "c": 4.875}, "sites": [["Mg", "2a", 0.25, 0.25, 0.1554], ["Mg", "2b", 0.25, 0.75, 0.5096], ["Ni", "4c", 0, 0, 0], ["Ni", "4e", 0.25, 0.0097, 0.5115], ["O", "4e", 0.25, 0.0987, 0.8541], ["O", "4e", 0.25, 0.6019, 0.2177], ["O", "8g", 0.0006, 0.1123, 0.3215]], "relaxed_in": "r²SCAN+U (U = 2.4 eV on Ni)", "starting_structure": "a calculated one from the Materials Project"}, "ground_state": {"method": "r²SCAN+U", "program": "dft", "energy_above_hull_meV_per_atom": 105, "magnetic_order": "antiferromagnetic"}, "notes_on_the_results": {"notes": ["The plasma frequency is 0.27 eV along c, 0.27 along a and 0.08 along b, with a root mean square of 0.22. On their own k-mesh, these sums have 0.019 states per eV and atom at the Fermi level.", "The resistivity times λ is 739 × 10⁻¹⁶ Ω m² along a, 808 along c and 7300 along b, with a harmonic mean of 1100. A product of over 999 isn't given as a value, since it is only rough, and the k-mesh's noise can make it far too low.", "A plasma frequency under 0.2 eV may be mostly the k-mesh's noise.", "In this method it has few carriers, whose number rests on a slight overlap of the bands, so these figures are only rough.", "The remaining notes are on the crystal's structure and ground state.", "Another structure of this formula, one from our own calculations in space group Imma, lies 102 meV per atom below the crystal.", "The crystal comes out as a metal with its U, which suits insulators: a U favours moments, and an order of charges or orbitals that would open a gap can be missed."]}, "run_times": {"this_property": ["r²SCAN+U single point with band energies, 6 runs (28 atoms, 320 k-points, spin-polarised): from 74 s (bands at 224 k-points) to 4.8 min (bands at 320 k-points) on 16 vCPUs (Intel Xeon), summing to 15 min.", "BoltzTraP2, band interpolation and Boltzmann transport, 3 runs (28 atoms, 10 bands): from 2 s (77 irreducible k-points) to 3 s (553 irreducible k-points) on 4 vCPUs (AMD EPYC), summing to 7 s.", "Together these used 4.0 vCPU-hours."]}}